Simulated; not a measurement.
{"formula": "SrPt(SO4)2", "space_group": "C2/m", "property": "orbital make-up of the electronic states", "method": {"name": "r²SCAN, with Löwdin's projections of the states", "program": "our DFT code", "known_error": "In our tests on 61 crystals, our DFT code and VASP agreed within 0.05 eV on a centre and 1 point on a share nine times in ten, but another choice of orbitals often changes a share by 10 to 60% of itself, and typically moves a centre by 0.1 eV, or by 0.3 for an early metal's d and 0.7 for a metal's p."}, "notes": ["Our DFT code projects the states on free atoms' orbitals, made orthogonal by Löwdin's method, and our own script averages over energy, so counts and shares are approximate.", "A shell's centre is the mean energy of the middle 80% of its filled states, over all its element's atoms, and its marks are the means around their 10% and 90% points. Its count includes its share of the bonds, so a formally empty shell has one too.", "What a shell has below the lowest energy that is counted, as in the 2s bands of N, O and F, is left out, so its count can be short.", "Energies are from the valence-band top, and states are counted down to −12 eV. A shell may have gaps between its marks, so its centre is a mean and needn't be a level. Weight in a distant band can pull a mark far out, and the centre too.", "The shares of the highest filled and the lowest empty state are means over any states that are degenerate with them. Those within 0.3 eV can differ, since a flatter band nearby can outweigh that state.", "The rest of the states lies in shells that aren't named, such as most elements' outer s, or in no orbital, as between the atoms. Most metals' empty p shells aren't projected on, so their neighbours' counts and shares take in part of that weight.", "The empty d shell of Sr is projected on for the shares, and not for the counts.", "The d shell of Sr is wide enough to take in part of the neighbours' states, so its weight in the filled states can be too high.", "These states are calculated without spin–orbit coupling, which would split Pt 5d.", "The remaining notes are on the crystal's structure and ground state.", "In our tests on compounds of Rh, Ir, Pd, Pt or Au with oxygen or a halogen, the gap in r²SCAN was typically 30 to 50% narrower than HSE06's, which may itself be too wide."], "structure": {"cell": {"a": 10.082, "b": 5.014, "c": 7.815, "beta": 118.44}, "sites": [["Sr", "2a", 0, 0, 0], ["Pt", "2c", 0, 0, 0.5], ["S", "4i", 0.3992, 0, 0.216], ["O", "4i", 0.2753, 0, 0.2596], ["O", "4i", 0.3577, 0, 0.0092], ["O", "8j", 0.0001, 0.2576, 0.6986]], "relaxed_in": "r²SCAN", "starting_structure": "a calculated one from the Alexandria database"}, "values": {"filled_shells": {"Pt 5d": {"electrons_per_atom": 8.4, "centre_eV": -1.33, "lower_mark_eV": -6.2, "upper_mark_eV": -0.3}, "S 3p": {"electrons_per_atom": 1.2, "centre_eV": -7.83, "lower_mark_eV": -9.2, "upper_mark_eV": -4.9}, "O 2p": {"electrons_per_atom": 4.9, "centre_eV": -4.71, "lower_mark_eV": -8.7, "upper_mark_eV": -2.2}}, "shares_within_0.3_eV_of_the_valence_band_top_percent": {"Pt 5d": 66, "O 2p": 28, "Sr 4d": 1, "the rest": 4}, "shares_within_0.3_eV_of_the_conduction_band_bottom_percent": {"Pt 5d": 58, "O 2p": 24, "S 3p": 4, "the rest": 13}, "shares_of_the_highest_filled_state_percent": {"Pt 5d": 63, "O 2p": 33, "the rest": 4}, "shares_of_the_lowest_empty_state_percent": {"Pt 5d": 58, "O 2p": 24, "S 3p": 4, "the rest": 13}}, "ground_state": {"method": "r²SCAN", "program": "our DFT code", "energy_above_hull_meV_per_atom": 32, "magnetic_order": "none"}, "run_times": {"this_property": ["Our DFT code, r²SCAN single point with density of states, 2 runs (12 atoms, 6×6×6 k-mesh, 14×14×14 k-mesh for the density of states): 41 to 50 s each on 16 vCPUs (AMD EPYC).", "Of these, the runs added for the analysis of the shells (methods run: r²SCAN) used 13 vCPU-minutes.", "Of these, the runs added for the analysis of the band edges (methods run: r²SCAN) used 11 vCPU-minutes.", "A calculation may also rest on runs that weren't added for it."]}}